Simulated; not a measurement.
{"formula": "Nb2O5", "space_group": "C2/m", "property": "Seebeck coefficient against doping and temperature", "of": {"carriers": "holes"}, "method": {"name": "Boltzmann equation at a constant relaxation time, on HSE06's bands with spin–orbit coupling, as our own script fitted them to its levels and r²SCAN's", "program": "The DFT code and BoltzTraP2 26.3.1"}, "notes": ["BoltzTraP2 interpolated the bands from 350 k-points that symmetry leaves distinct, and misses further points near the edges by about 1 meV.", "Each mass is that of one parabolic band with as many holes and the same conductivity or Seebeck coefficient.", "The values without an axis are for grains of all orientations side by side. In so low a symmetry the axes are the conductivity's principal ones, which are found anew at each doping and temperature.", "While one sign of carrier conducts, the coefficient depends on how the relaxation time changes with energy, and not on its length. The second set of values has scattering in proportion to the density of states, which in doped crystals missed measurements by more, nearly always falling short, and sometimes had the wrong sign.", "Doping only moves the Fermi level in the static crystal's bands, which is crude at 10²¹ per cm³. Phonon drag and polarons are left out, and whether the crystal can be so doped or so heated isn't calculated.", "The remaining notes are on the crystal's structure and ground state.", "The gap in r²SCAN is typically 20 to 30% too narrow, by our tests."], "caution": "Some of these results are doubtful; see the notes after them.", "values": {"net_doping_per_cm3": [1e+18, 1e+19, 1e+20, 1e+21], "seebeck_coefficient_microvolt_per_K": {"300 K": [669, 471, 276, 113], "600 K": [770, 572, 375, 191], "900 K": [823, 624, 427, 235]}, "seebeck_coefficient_with_scattering_by_density_of_states_microvolt_per_K": {"300 K": [618, 420, 228, 57], "600 K": [714, 516, 320, 145], "900 K": [782, 583, 386, 203]}, "seebeck_coefficient_by_axis_microvolt_per_K": {"best conducting": {"300 K": [678, 480, 285, 120], "600 K": [778, 579, 382, 196], "900 K": [826, 628, 430, 236]}, "second": {"300 K": [648, 450, 253, 82], "600 K": [744, 546, 350, 174], "900 K": [818, 620, 423, 239]}, "third": {"300 K": [629, 431, 238, 97], "600 K": [730, 532, 336, 156], "900 K": [786, 588, 390, 201]}}, "conductivity_over_relaxation_time_1e18_per_ohm_m_s": {"300 K": [0.013, 0.12, 1.2, 11], "600 K": [0.011, 0.11, 1.1, 10], "900 K": [0.0099, 0.099, 0.99, 9.6]}, "conductivity_over_relaxation_time_by_axis_1e18_per_ohm_m_s": {"best conducting": {"300 K": [0.028, 0.28, 2.8, 26], "600 K": [0.026, 0.26, 2.6, 25], "900 K": [0.024, 0.24, 2.4, 24]}, "second": {"300 K": [0.0067, 0.067, 0.65, 4.7], "600 K": [0.0047, 0.047, 0.46, 3.9], "900 K": [0.004, 0.04, 0.39, 3.7]}, "third": {"300 K": [0.0031, 0.031, 0.29, 1.9], "600 K": [0.002, 0.02, 0.19, 1.6], "900 K": [0.0015, 0.015, 0.15, 1.3]}}, "fermi_level_below_the_valence_band_top_eV": {"300 K": [-0.14, -0.08, -0.02, 0.08], "600 K": [-0.34, -0.22, -0.1, 0.04], "900 K": [-0.55, -0.38, -0.2, 0.0]}, "conductivity_mass_in_electron_masses": {"300 K": [2.3, 2.3, 2.3, 2.6], "600 K": [2.6, 2.6, 2.6, 2.8], "900 K": [2.8, 2.8, 2.8, 2.9]}, "seebeck_mass_in_electron_masses": {"300 K": [3.9, 3.9, 3.9, 4.2], "600 K": [4.3, 4.3, 4.3, 4.5], "900 K": [4.3, 4.3, 4.3, 4.3]}, "highest_power_factor_over_relaxation_time_1e10_W_per_m_K2_s": {"300 K": 14, "600 K": 37, "900 K": 53}, "doping_at_that_power_factor_per_cm3": {"300 K": 1e+21, "600 K": 1e+21, "900 K": 1e+21}, "seebeck_coefficient_at_that_power_factor_microvolt_per_K": {"300 K": 113, "600 K": 191, "900 K": 235}, "gap_of_these_bands_eV": 3.72}, "structure": {"cell": {"a": 12.895, "b": 3.824, "c": 3.983, "beta": 90.7}, "sites": [["Nb", "4i", 0.1463, 0, 0.0664], ["O", "2a", 0, 0, 0], ["O", "4i", 0.1487, 0, 0.512], ["O", "4i", 0.3152, 0, 0.996]], "relaxed_in": "r²SCAN", "starting_structure": "a calculated one from the Materials Project"}, "ground_state": {"method": "r²SCAN", "program": "dft", "energy_above_hull_meV_per_atom": 8, "magnetic_order": "none"}, "notes_on_the_results": {"notes": ["The bands are r²SCAN's, corrected by a fit to HSE06's own levels at 69 k-points. Near the edges the fit misses a point that is left out of it by about 1 meV, on average.", "The bands have a gap of 3.72 eV, against a gap of 2.73 eV in r²SCAN with spin–orbit coupling.", "Within 0.3 eV of their top, the valence bands have maxima at the zone-boundary point k = (0.5, 0.5, −0.5) (2 valleys) and at a point near k = (0, 0.5, 0.5) (2 valleys, 0.11 eV lower). Here k is in the reciprocal axes of the conventional cell. Valleys with a barrier of under 15 meV between them count as one.", "The highest power factor is sought among the dopings of 10¹⁷ to 10²¹ per cm³ that give the coefficient the carriers' own sign, and leave the Fermi level within 0.5 eV of the gap. At 300, 600 and 900 K it is still rising at one of those limits.", "The remaining notes are on the crystal's structure and ground state.", "The crystal lies 8 meV per atom above another structure of this formula, a measured one (COD 1528678) in space group C2/c."], "on_the_method": {"known_error": "In our only tests with gaps over 1 eV in r²SCAN, on three oxides and TiCoSb, whose gaps reach 2.2 eV, it fell short of all 14 measured coefficients, typically by a third."}}, "run_times": {"this_property": ["r²SCAN+SOC single point with band energies, 5 runs (7 atoms, 100 k-points): from 5 s (bands at 21 k-points) to 15 s (bands at 203 k-points) on 16 vCPUs (AMD EPYC), summing to 43 s.", "r²SCAN+SOC single point with band energies (7 atoms, 100 k-points, bands at 9 k-points): 10 s on 4 vCPUs (AMD EPYC).", "Gaussian-process model of a hybrid's correction to the bands, 3 runs: 1 s each on 4 vCPUs (AMD EPYC), summing to 3 s.", "HSE06+SOC single point with band energies, 2 runs (7 atoms, 60 k-points, light settings): 33 s (bands at 20 k-points) and 37 s (bands at 28 k-points) on 16 vCPUs (AMD EPYC).", "BoltzTraP2, band interpolation and Boltzmann transport (7 atoms, 6 bands, 350 irreducible k-points): 8 s on 4 vCPUs (AMD EPYC).", "BoltzTraP2, band interpolation and search for valleys (7 atoms, 6 bands, 350 irreducible k-points): 5 s on 4 vCPUs (AMD EPYC).", "Together these used 32 vCPU-minutes."]}}